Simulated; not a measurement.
{"formula": "Sc4PdGaAl2", "space_group": "R-3m", "property": "Bader charges", "method": {"name": "r²SCAN, with Bader's analysis of the density", "program": "our DFT code", "known_error": "In our tests on over 100 crystals, our DFT code's and VASP's mean charges of an element differed by 0.01 e in the median, and by about 0.3 e at most, in perchlorates, where our DFT code's match a calculation with all the electrons."}, "notes": ["Sites are numbered by element in the order of the structure's list, and are given only where an element's atoms differ by 0.05 e or more.", "A Bader charge is not an oxidation state: in a salt it's usually smaller, and in an alloy it also counts how the atoms share the space.", "Our own script averages the atoms' charges, and gives any maximum of the density on a bond between two like atoms of a non-metal or metalloid to those atoms.", "Electrons between the atoms, as in an electride, count as an atom's unless the density has a maximum there."], "structure": {"cell": {"a": 4.747, "c": 23.27}, "sites": [["Sc", "6c", 0, 0, 0.1245], ["Sc", "6c", 0, 0, 0.3747], ["Pd", "3a", 0, 0, 0], ["Ga", "3b", 0, 0, 0.5], ["Al", "6c", 0, 0, 0.2515]], "relaxed_in": "r²SCAN", "starting_structure": "a calculated one from the Alexandria database"}, "values": {"mean_charges_e": {"Sc": 1.43, "Pd": -1.84, "Ga": -1.52, "Al": -1.17}, "charges_of_unlike_sites_e": {"Sc1": 1.38, "Sc2": 1.47}, "mean_basin_volumes_Å3": {"Sc": 12.0, "Pd": 27.1, "Ga": 26.2, "Al": 25.0}}, "ground_state": {"method": "r²SCAN", "program": "our DFT code", "energy_above_hull_meV_per_atom": 84, "magnetic_order": "none"}, "run_times": {"this_property": ["Our DFT code, r²SCAN single point with Bader charges (8 atoms, 784 k-points): 20 s on 4 vCPUs (AMD EPYC)."]}}